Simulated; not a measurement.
{"formula": "MgHgTe2", "space_group": "I-42d", "property": "point defect", "of": {"defect": "interstitial Hg"}, "method": {"name": "r²SCAN+rVV10 supercell at one k-point, searched from several starting structures in PBEsol, corrected for its size, and set against HSE06's band edges", "program": "VASP 6.6.1, with our DFT code for the band edges and the permittivity, and pydefect 0.10.1 for the correction"}, "notes": ["Charges from +2 to 0 were calculated, in a supercell of 48 atoms whose images lie 12.1 Å apart. There, at one mean-value k-point, away from Γ, VASP relaxed 16 defect structures with PBEsol, and then, with r²SCAN+rVV10, the best at each charge that the defect held. A relaxation stops, often at its first step in the second functional, once it is predicted to gain under 4 meV more in the first or 8 meV in the second, and that gain is counted. One that runs out of steps may have up to 50 meV left. The size correction (after Kumagai and Oba) uses a static permittivity of 12.3 to 13.8 by axis.", "Each charge's spin was chosen at a k-point that splits degenerate levels, and in PBEsol unless another came close there, so a higher one may be the true one. Only its likeliest places were calculated, so a lower one may have been missed. Only the nearest neighbours are listed, so longer bonds may be left out.", "The remaining notes are on the crystal's structure and ground state.", "The gap in r²SCAN+rVV10 is typically 20 to 30% too narrow, by our tests.", "With spin–orbit coupling a gap in r²SCAN+rVV10 is usually too narrow, so it needn't be nearer the real one than the gap without."], "caution": "Some of these results are doubtful; see the notes after them.", "structure": {"cell": {"a": 6.464, "c": 13.029}, "sites": [["Mg", "4a", 0, 0, 0], ["Hg", "4b", 0, 0, 0.5], ["Te", "8d", 0.2431, 0.25, 0.125]], "relaxed_in": "r²SCAN+rVV10", "starting_structure": "a calculated one from the Alexandria database"}, "values": {"host_band_gap_eV": 1.63, "stable_charges": [2, 0], "further_charges_may_be_stable": true, "transition_levels": [{"charges": "+2/0", "above_valence_band_eV": 0.94, "below_conduction_band_eV": 0.69}], "formation_energy_with_fermi_level_at_valence_band_top_eV": {"+2": -0.55, "+1": 0.62, "0": 1.33}, "formation_energy_with_fermi_level_in_mid_gap_eV": 1.08, "growth_for_these_energies": {"favours_the_defect": "most", "chemical_potentials_from_elements_at_0_K_eV": {"Hg": 0.0}, "in_equilibrium_with": ["the phases into which the crystal would decompose, in its place", "elemental Hg"]}, "opposite_growth": {"chemical_potentials_from_elements_at_0_K_eV": {"Hg": -0.23}, "in_equilibrium_with": ["the phases into which the crystal would decompose, in its place", "solid HgTe from the Materials Project", "solid MgTe from the Materials Project", "solid MgTe₂ from the Materials Project"], "adds_to_formation_energy_eV": 0.23}, "capture_of_a_carrier": {"charge_before": 1, "captures": "electron", "zero_phonon_line_eV": 0.92, "relaxation_energy_eV": 0.26, "mean_phonon_energy_meV": 17, "huang_rhys_factor": null, "classical_barrier_to_nonradiative_capture_eV": null, "emission_peak_if_radiative_eV": 0.66, "emission_width_at_300_K_eV": 0.28}}, "ground_state": {"method": "r²SCAN+rVV10", "program": "our DFT code", "energy_above_hull_meV_per_atom": 15, "magnetic_order": "none"}, "notes_on_the_results": {"notes": ["Aligned by the mean electrostatic potential, HSE06's valence-band top lies 0.24 eV below r²SCAN+rVV10's, and its conduction-band bottom 0.14 eV above r²SCAN+rVV10's, whose gap is 1.25 eV with the supercell's settings. These values leave out spin–orbit coupling, which narrows the ground state's gap by 0.24 eV. Unless it is said below, a deep level stays put while those edges move, so its depth changes by that edge's shift.", "The level (+2/0) takes more than one electron at once (negative U), and there the charge +1 lies 0.23 eV higher.", "At a charge of +2, it has 4 Te at 2.79 to 2.93 Å and 1 Mg at 3.29 Å, and one Mg atom has moved 3.2 Å away from it. At a charge of 0, it has 2 Mg at 2.77 Å, 2 Hg at 3.05 Å and 4 Te at 3.22 to 3.36 Å.", "These energies put the crystal 15 meV per atom above its competing phases of other formulas, which is within the functional's error, so it is taken as level with them, which narrows the chemical potentials' range or fixes them.", "At a charge of +1 the defect can capture an electron from the conduction-band bottom, which frees 0.92 eV. The atoms then move, and give 0.26 eV to phonons, so the emission peaks at 0.66 eV. Of that relaxation, 0.08 eV is the correction for the cell's size, mostly for the ions' polarisation beyond it. The motion and its forces are only those within the cell. By the forces that set off that motion, the phonons' mean energy is 17 meV. That makes the band 0.16 eV wide at half its height in the cold, and 0.28 eV at 300 K. The classical barrier to capture and the Huang–Rhys factor are too sensitive to the small forces that were left on the initial structure to be given. Any error in HSE06's gap passes into these energies. This capture is at the level (+1/0), 0.71 eV above the valence-band top and 0.92 eV below the conduction-band bottom. That isn't among the levels above, since the state at a charge of +1 misses being stable by 0.23 eV where it comes nearest. In that state, with one unpaired electron and 39% of the atoms' spin on one Hg, it has 2 Mg at 2.93 Å, 2 Hg at 3.02 Å and 6 Te at 3.23 to 3.31 Å. Stiff modes rule the phonons' mean energy, so a Huang–Rhys factor made from it would be a lower bound. In our tests in GaN, this method's emission peaks were 0.15 to 0.9 eV too low.", "No run was made at a negative charge, since the search stops where PBEsol shows no level of the defect's own for more electrons, so such a state isn't ruled out. At charges of +2 and 0, seven of the structures began with this Hg exchanged with a nearby Mg. Low-lying results were relaxed at neighbouring charges too. At least one of those runs didn't settle, or rearranged the whole cell, and is left out. The promising ones were relaxed with r²SCAN+rVV10 too, and were to count only where they lay over 0.05 eV below the best other structure. In VASP's runs with r²SCAN+rVV10, those led to a lower structure than the rest of the search did, by 0.32 eV at +2. At +2 this Hg has taken the place of one Mg, and lies 0.10 Å from that site. So the defect is there really Hg on Mg's site, with an interstitial Mg 3.29 Å away. At +2 that Mg has 4 Te at 2.81 Å, 3 Hg at 3.29 to 3.40 Å and 2 Mg at 3.39 Å. No barrier between the forms was calculated, so a higher one may persist, with other levels. Not every stable charge has that form, and a level between two forms holds only in equilibrium, since the atoms have to change places. The distortions that might trap a carrier at +2 were sought only on the Hg and the atoms nearest it, which needn't include the displaced Mg. Once this Hg has the site of one Mg, and that atom lies about 5.0 Å away or more, the two are taken as separate defects, and aren't counted here. Those may together cost less.", "Where this defect's charge is +2, an atom has left its site, or a carrier lies some way off, so the defect has no clear centre. The size correction's point charge is then put at whichever of several places, among the defect's parts, makes the correction largest. One point charge describes so extended a defect only roughly, so that energy and its levels are less sure.", "With the Fermi level less than 0.28 eV above the valence-band top its energy is below zero, so it would form until it had pushed the Fermi level back.", "Another form of this crystal is 3 meV per atom lower, so this one may be unstable to a distortion that this supercell can't hold."], "on_the_method": {"known_error": "This sort of defect wasn't checked systematically, but donors' levels deeper than 0.1 eV were 0.4 eV from measured ones on average, and anion vacancies' 0.6 eV; formation energies were 0.5 eV off for Schottky and Frenkel pairs, nearly all in halides, and a like calculation of neutral oxygen vacancies was 0.8 eV off."}}, "run_times": {"this_property": ["Our DFT code, r²SCAN single point, 2 runs (8 atoms): 9 s (32 k-points) and 13 s (147 k-points) on 4 vCPUs (AMD EPYC).", "Our DFT code, r²SCAN single point with band energies, 3 runs (8 atoms): from 9 s (32 k-points, bands at 3 k-points) to 14 s (75 k-points, bands at 4 k-points) on 4 vCPUs (AMD EPYC), summing to 36 s.", "Our DFT code, HSE06 single point (8 atoms, 75 k-points): 50 s on 16 vCPUs (AMD EPYC).", "Our DFT code, r²SCAN DFPT Γ-point phonons, permittivity and Born charges with their ground state (8 atoms, 75 k-points, further k-points of its own for the field's response): 32 s on 16 vCPUs (AMD EPYC).", "pydefect, finite-size charge corrections, 18 runs: 2 to 6 s each on 4 vCPUs, summing to 53 s.", "Its runs, timed or not, include those on the perfect crystal, and any on an element, but not those behind its hull of competing phases."]}}